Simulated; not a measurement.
{"formula": "BaZr(BO3)2", "space_group": "R-3c", "property": "refractive index and optical absorption", "method": {"name": "r²SCAN by independent particles, moved to HSE06's gap, without excitons, local fields, phonons or spin–orbit coupling", "program": "dft", "known_error": "In our tests on 54 crystals with direct gaps over 1.2 eV, it missed the refractive index measured below the gap by 3% on average, while Abbe numbers were about a quarter too high, and absorption near the edge was often only half the measured."}, "notes": ["The onsets share the error of HSE06's gap. In our tests on 19 crystals other than halides to which it gave over 6 eV, HSE06 missed the measured gap, mostly an edge of absorption, by 0.65 eV on average, and was usually too narrow.", "The remaining notes are on the crystal's structure and ground state.", "The gap in r²SCAN is typically 20 to 30% too narrow, by our tests."], "structure": {"cell": {"a": 5.173, "c": 34.043}, "sites": [["Ba", "6a", 0, 0, 0.25], ["Zr", "6b", 0, 0, 0], ["B", "12c", 0, 0, 0.1309], ["O", "36f", 0.0347, 0.459, 0.2968]], "relaxed_in": "r²SCAN", "starting_structure": "a measured one from the Crystallography Open Database"}, "values": {"refractive_index_at_long_wavelengths": 1.77, "electronic_permittivity": 3.13, "refractive_index_at_589_nm": 1.79, "refractive_index_at_589_nm_by_polarisation": {"across c": 1.82, "along c": 1.74}, "birefringence_at_long_wavelengths": 0.08, "birefringence_at_589_nm": 0.084, "abbe_number": 50, "onset_of_direct_absorption_at_1_per_μm_eV": 6.49, "onset_above_band_gap_eV": 0.45, "onset_of_direct_absorption_at_10_per_μm_eV": 6.68, "direct_absorption_at_589_nm_per_μm": 0, "efficiency_of_an_ideal_solar_cell_0.5_μm_thick_by_direct_absorption_percent": 0.0}, "ground_state": {"method": "r²SCAN", "program": "dft", "energy_above_hull_meV_per_atom": 0, "magnetic_order": "none"}, "notes_on_the_results": {"notes": ["Every transition is moved up by 1.18 eV, which makes the least direct gap 6.04 eV, as in HSE06. That is also its band gap.", "The transition across r²SCAN's least direct gap, at Γ, is forbidden or nearly so: its Kane energy 2|p|²/m is under 0.01 eV. The first transition at that point whose mean Kane energy is 1 eV or more lies 0.62 eV higher.", "Direct absorption that is under 1 per μm, but can still matter in a thick piece, begins at the least direct gap of 6.04 eV.", "The polarisations' onsets lie close together: their spread, from where one reaches 1 per μm to where all do, is 0.04 eV.", "Up to 13 eV, the mean ε₂, smoothed, has peaks of 2.1 at 7.0 eV, 4.0 at 7.8 eV, 3.7 at 10.2 eV and 4.1 at 11.3 eV."]}, "run_times": {"this_property": ["HSE06 single point with band energies (20 atoms, 25 k-points, bands at 1 k-point): 20 s on 16 vCPUs (AMD EPYC).", "r²SCAN single point with independent-particle optics, 2 runs (20 atoms, 100 k-points): 34 s (1 k-point for the optics, 57 empty bands) and 10 min (78 empty bands) on 4 vCPUs (Intel Xeon).", "Together these used 49 vCPU-minutes."]}}